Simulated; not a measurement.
{"formula": "TlSr2Nb3O10", "space_group": "P4/mmm", "property": "band gap", "method": {"name": "HSE06, without phonons or spin–orbit coupling, but for the values that name the coupling", "program": "dft", "known_error": "In our tests on 25 oxides of early transition metals to which it gave 2 to 4 eV, HSE06 missed the measured gap, mostly an edge of absorption, by 0.4 eV on average, and was usually too wide."}, "notes": ["The change that spin–orbit coupling makes to the gap is from HSE06 made self-consistent with it."], "structure": {"cell": {"a": 3.927, "c": 15.195}, "sites": [["Tl", "1a", 0, 0, 0], ["Sr", "2g", 0, 0, 0.3537], ["Nb", "1d", 0.5, 0.5, 0.5], ["Nb", "2h", 0.5, 0.5, 0.2122], ["O", "2e", 0, 0.5, 0.5], ["O", "2h", 0.5, 0.5, 0.0961], ["O", "2h", 0.5, 0.5, 0.3715], ["O", "4i", 0, 0.5, 0.2397]], "relaxed_in": "r²SCAN", "starting_structure": "a calculated one, made by putting other elements into a structure from the Materials Project or the Crystallography Open Database and relaxing it with the learned potential PET-OMat"}, "values": {"band_gap_eV": 2.78, "gap_type": "indirect", "valence_top_at": "R", "conduction_bottom_at": "Γ", "least_direct_gap_eV": 3.29, "least_direct_gap_at": "Z", "band_gap_with_spin_orbit_eV": 2.78, "least_direct_gap_with_spin_orbit_eV": 3.28}, "ground_state": {"method": "r²SCAN", "program": "dft", "energy_above_hull_meV_per_atom": 11, "band_gap_eV": 1.96, "band_gap_with_spin_orbit_eV": 1.96, "magnetic_order": "none"}, "run_times": {"this_property": ["HSE06 single point with band energies, 2 runs (16 atoms): 9 s (18 k-points, bands at 2 k-points) and 15 s (36 k-points, bands at 4 k-points) on 16 vCPUs (AMD EPYC).", "HSE06+SOC single point with band energies (16 atoms, 18 k-points, bands at 2 k-points): 99 s on 16 vCPUs (Intel Xeon).", "Together these used 33 vCPU-minutes."]}}